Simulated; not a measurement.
{"material": "Fd-3m C(100) on Fm-3m Ir(100), which rearranged", "what": "A dielectric film's permittivity, and the inverse capacitance of its ideal interface, calculated in r²SCAN+rVV10", "check_against_measurements": "The interface capacitance from this method failed its check against measurements, so it is only an ideal, abrupt interface's and shouldn't be taken for a real device's. On six measured capacitors it did worse than guessing, being about 60 m²/F too low for two of amorphous Al₂O₃, for which sapphire stood in, and from 7 too low to 9 too high for the others. The permittivities were far better than guessing, but also missed the bars that were set beforehand: the static one through a few crystals with soft modes, and the electronic one narrowly.", "cell": {"method": "Both lattices are from r²SCAN+rVV10 in VASP, and the electrode is strained to fit the film. This is the pair's smallest fit, whose faces needn't be those that would grow. The learned potential PET-MAD, with D3's dispersion, relaxed 32 placings and chose the endings and how the two lie. r²SCAN+rVV10 in our DFT code then relaxed the stack to 0.01 eV/Å, within any symmetry that it nearly had, and with the electrode's last 3 Å held where that potential left it. The DFT runs have no spin. It wasn't searched for unstable modes, and nothing tests whether the two would react.", "film": {"bulk_lattice_lengths_A": [3.559, 3.559, 3.559], "atoms": 130, "thickness_between_outer_atoms_A": 21.5, "plane_at_the_interface_before_relaxing": "5 C"}, "electrode": {"bulk_lattice_lengths_A": [3.833, 3.833, 3.833], "atoms": 20, "thickness_between_outer_atoms_A": 7.8, "plane_at_the_interface_before_relaxing": "4 Ir", "strain_in_the_plane": "+3.8% and +3.8%"}, "shortest_distance_across": "1.91 Å, from the electrode's Ir to the film's C"}, "warnings": ["Hydrogen closes the film's outer face.", "Some of these results are doubtful; see the notes after them."], "definitions": "The permittivity is along the film's normal. For a film of thickness t, 1/C per area is t/(ε ε₀) plus this one interface's inverse capacitance, and a capacitor's other interface adds its own. t counts from where the film would begin if all its atoms had the density of its middle, and each Å by which that plane is moved into the film adds 11.29/ε m²/F. A negative value only means that the film acts thinner than t. The added oxide thickness is the same quantity in Å of SiO₂. The electrode's imperfect screening is included. A small part of that, the Fermi level's rise within its bands, was worked out from its levels outside the program. Here t counts from 1.02 Å above the electrode's highest atom. Our DFT code's own output counts t from the input's dielectric_boundary, midway between the two sides, and lacks that small part, so it prints another value.", "with_relaxed_ions": {"method": "r²SCAN+rVV10, on 5×5 k-points with 0.15 eV of Gaussian smearing. A charged sheet over the film draws in 3×10¹² electrons per cm², and the values come from a straight line through the potential's change in the film. The ions relax in its field, at 0 K, with the film free along its normal and in shear but clamped in its plane. Constant forces cancel those that the first relaxation left.", "program": "Our DFT code (PAW, 500 eV)", "known_error": "The permittivity was a median of 4% from measurements at room temperature, on 39 crystals, but four of the five measured above 30 came out 18 to 110% too high. The inverse capacitance failed its check, and in trials on about 40 stacks a thicker film, a tighter relaxation or an electrode's finer k-mesh moved it by up to 0.8 m²/F, but for one that then fell into another structure.", "errors_from_the_lines_bend_and_any_leak_alone": {"permittivity": 0.05, "inverse_capacitance_m2_per_F": 0.2}, "static_permittivity": 5.83, "inverse_interface_capacitance_m2_per_F": -2.4, "added_oxide_thickness_A": -0.8}, "with_frozen_ions": {"method": "r²SCAN+rVV10, on 5×5 k-points with 0.15 eV of Gaussian smearing. A charged sheet over the film draws in 3×10¹² electrons per cm², and the values come from a straight line through the potential's change in the film. The ions are frozen.", "program": "Our DFT code (PAW, 500 eV)", "known_error": "The permittivity was 5% too high on average, against 36 measured crystals. This inverse capacitance wasn't compared with measurements. A k-mesh twice as fine moved it by up to 0.3 m²/F on ten electrodes. VASP repeated it within 0.5 on five of the six stacks that had a value in both codes.", "errors_from_the_lines_bend_and_any_leak_alone": {"permittivity": 0.05, "inverse_capacitance_m2_per_F": 0.2}, "electronic_permittivity": 5.83, "inverse_interface_capacitance_m2_per_F": -1.9, "added_oxide_thickness_A": -0.6}, "bulk_crystal": {"method": "The dielectric response of the film's bulk crystal in r²SCAN+rVV10, along the film's normal, at 0 K and in a fixed cell", "program": "our DFT code", "known_error": "Against measurements, the electronic value was 5% too high on average (41 crystals). The static one was a median of 5% off (43), but up to 60% too high where a mode is soft, and over three times too high in rutile.", "pressure_at_this_lattice_GPa": -0.5, "static_permittivity": 5.79, "electronic_permittivity": 5.79}, "structure": {"about": "As relaxed above. The first 130 atoms are the film's.", "cell_in_the_plane_A": [[2.516, 5.033], [-5.033, 2.516]], "symbols": "C C C C C C C C C C C C C C C C C C C C C C C C H H C C C C C C C C C C C C C C C C C C C C C C C C H H C C C C C C C C C C C C C C C C C C C C C C C C H H C C C C C C C C C C C C C C C C C C C C C C C C H H C C C C C C C C C C C C C C C C C C C C C C C C H H Ir Ir Ir Ir Ir Ir Ir Ir Ir Ir Ir Ir Ir Ir Ir Ir Ir Ir Ir Ir", "positions_A": "-2.75 3.69 35.62; -2.60 2.43 34.78; -1.35 2.43 33.89; -1.35 3.68 33.00; -2.61 3.69 32.11; -2.61 2.43 31.22; -1.35 2.43 30.33; -1.35 3.69 29.44; -2.61 3.69 28.55; -2.61 2.43 27.66; -1.35 2.43 26.77; -1.35 3.69 25.88; -2.61 3.69 24.99; -2.61 2.43 24.10; -1.36 2.43 23.21; -1.36 3.69 22.33; -2.61 3.69 21.44; -2.61 2.43 20.55; -1.36 2.43 19.66; -1.36 3.68 18.76; -2.62 3.66 17.89; -2.63 2.41 16.96; -1.37 2.43 16.06; -1.31 3.69 15.19; -3.75 3.68 35.90; -2.37 3.69 36.66; -2.75 6.20 35.62; -2.60 4.94 34.78; -1.35 4.94 33.89; -1.35 6.20 33.00; -2.61 6.20 32.11; -2.61 4.94 31.22; -1.35 4.94 30.33; -1.35 6.20 29.44; -2.61 6.20 28.55; -2.61 4.94 27.66; -1.35 4.94 26.77; -1.35 6.20 25.88; -2.61 6.20 24.99; -2.61 4.94 24.10; -1.36 4.94 23.22; -1.36 6.20 22.33; -2.61 6.20 21.44; -2.61 4.95 20.55; -1.36 4.94 19.65; -1.35 6.20 18.77; -2.61 6.20 17.89; -2.61 4.90 17.03; -1.42 4.93 16.06; -1.84 6.20 15.25; 1.29 3.69 35.90; -2.37 6.20 36.66; -0.24 1.17 35.62; -5.12 2.43 34.78; -3.86 2.43 33.89; -3.87 3.69 33.00; -0.10 1.17 32.11; -0.10 -0.09 31.22; -3.87 2.43 30.33; -3.87 3.69 29.44; -0.10 1.17 28.55; -0.10 -0.09 27.66; -3.87 2.43 26.77; -3.87 3.69 25.88; -0.10 1.17 24.99; -0.10 -0.09 24.10; -3.87 2.43 23.22; -3.87 3.69 22.33; -0.10 1.17 21.44; -0.10 -0.09 20.55; -3.87 2.43 19.66; -3.87 3.69 18.78; -0.09 1.19 17.90; -0.09 -0.05 17.05; -3.93 2.44 16.07; -3.87 3.69 15.20; -1.23 1.17 35.90; 0.14 1.17 36.66; -0.24 3.68 35.62; -0.09 2.43 34.78; -3.86 4.94 33.89; 1.16 3.68 33.00; -0.10 3.68 32.11; -0.10 2.43 31.22; -3.87 4.94 30.33; 1.16 3.69 29.44; -0.10 3.69 28.55; -0.10 2.43 27.66; 1.16 2.43 26.77; 1.16 3.69 25.88; -0.10 3.69 24.99; -0.10 2.43 24.10; 1.16 2.43 23.22; 1.16 3.69 22.33; -0.10 3.69 21.44; -0.10 2.43 20.55; 1.16 2.43 19.66; 1.16 3.69 18.76; -0.10 3.69 17.86; -0.08 2.44 16.98; -3.82 4.93 16.09; 1.52 3.69 15.31; -1.23 3.68 35.90; 0.14 3.68 36.66; -0.24 6.20 35.62; -0.09 4.94 34.78; 1.17 4.94 33.89; -1.35 1.17 33.00; -2.61 1.17 32.11; -0.10 4.94 31.22; 1.16 4.94 30.33; -1.35 1.17 29.44; -0.10 6.20 28.55; -0.10 4.94 27.66; 1.16 4.94 26.77; -1.35 1.17 25.88; -0.10 6.20 24.99; -0.10 4.94 24.10; 1.16 4.94 23.21; -1.36 1.17 22.33; -0.10 6.20 21.44; -0.10 4.94 20.54; 1.16 4.95 19.65; -1.36 1.18 18.77; -0.10 6.20 17.86; -0.11 4.95 16.95; 1.20 4.96 16.12; -1.23 1.16 15.29; -1.23 6.20 35.90; -2.37 1.17 36.66; -1.41 6.03 6.00; -2.04 1.62 7.74; -1.41 6.01 9.63; -2.00 1.65 11.57; -1.45 6.11 13.24; -2.67 3.51 6.00; -0.78 4.14 7.74; -2.66 3.50 9.63; -0.80 4.16 11.42; -2.59 3.57 13.52; 1.11 4.77 6.00; -4.56 2.88 7.74; 1.11 4.78 9.67; -4.51 2.89 11.38; 0.12 3.86 13.75; -0.15 2.25 6.00; -3.30 5.40 7.74; -0.16 2.27 9.65; -3.34 5.41 11.55; -0.24 1.21 13.65"}, "notes_on_the_results": {"warnings": ["The electrode's bonds have changed by 0.22 Å rms since it was joined, so it may no longer have the named structure."]}, "run_times": ["structure search with the learned potential PET-MAD and D3 (150 atoms): 683 s on 16 vCPUs (AMD EPYC).", "r²SCAN+rVV10 relaxation of the stack in our DFT code (150 atoms): 322 s on 32 vCPUs (AMD EPYC).", "r²SCAN+rVV10 gating of the stack with frozen ions in our DFT code (150 atoms): 485 s on 16 vCPUs (AMD EPYC).", "r²SCAN+rVV10 gating of the stack with relaxed ions in our DFT code (150 atoms): 1,378 s on 32 vCPUs (AMD EPYC).", "r²SCAN+rVV10 dielectric response of the bulk crystal in our DFT code (2 atoms): 11 s on 16 vCPUs (AMD EPYC)."]}